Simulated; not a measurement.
{"formula": "NpNiSi3", "space_group": "I4mm", "property": "plasma frequency and Fermi velocity", "method": {"name": "r²SCAN", "program": "The DFT code and BoltzTraP2 26.3.1", "known_error": "In our tests on 28 metals, its plasma frequencies missed the measured ones by 13% in the median and were mostly too high, most of all in the magnets Fe and FeSn, at 1.7 and 2.6 times the measured."}, "notes": ["BoltzTraP2 interpolated the bands from 690 irreducible k-points. The sums over the Fermi surface are at 300 K, without spin–orbit coupling. The plasma frequency is Drude's, unscreened. All electrons are taken to have one mean free path λ, which isn't calculated. Correlations that make electrons heavier are left out.", "In reality an actinide's 5f bands are much changed by spin–orbit coupling and by correlation, which are left out, so these figures are only a rough guide wherever those bands reach the Fermi level.", "These are the figures of the magnetic order that is given, and can change much with that order.", "The remaining notes are on the crystal's structure and ground state.", "A partly filled 5f shell has several states in r²SCAN, and a calculation can end in one that is up to 0.1 eV per atom above the lowest, with another gap and another ranking of the magnetic orders. In our tests, r²SCAN's volumes for metals with moments on uranium, plutonium or americium ran from 6% too small to 15% too large.", "The ground state's moments on neptunium are the spins alone, without the orbital moments that spin–orbit coupling brings. The real moments on neptunium, and their order, may be quite different, and in many such metals they vanish.", "DFT can miss strong correlation in the 5f bands of neptunium, so the real states at the Fermi level may be quite different.", "r²SCAN can give a metal moments that are too large, or that the real one lacks, and can choose the wrong order."], "caution": "The crystal's structure or ground state is in some doubt; see the notes after the results.", "structure": {"cell": {"a": 4.115, "c": 9.321}, "sites": [["Np", "2a", 0, 0, 0], ["Ni", "2a", 0, 0, 0.3464], ["Si", "2a", 0, 0, 0.5875], ["Si", "4b", 0, 0.5, 0.2422]], "relaxed_in": "r²SCAN", "starting_structure": "a calculated one from the Open Quantum Materials Database"}, "values": {"plasma_frequency_eV": 3.99, "rms_fermi_velocity_1e5_m_per_s": 5.61, "resistivity_times_mean_free_path_1e-16_ohm_m2": 19.6, "lowest_plasma_frequency_eV": 2.46, "highest_plasma_frequency_eV": 4.56, "resistivity_times_mean_free_path_along_best_axis_1e-16_ohm_m2": 15.9, "resistivity_times_mean_free_path_along_worst_axis_1e-16_ohm_m2": 37.3, "spin_polarisation_of_current_percent": -24}, "ground_state": {"method": "r²SCAN", "program": "dft", "energy_above_hull_meV_per_atom": 5, "magnetic_order": "ferromagnetic", "kind_of_order_is_decided_in_this_method": false}, "notes_on_the_results": {"notes": ["The plasma frequency is 4.56 eV in the ab plane and 2.46 along c, with a root mean square of 3.99.", "The resistivity times λ is 15.9 × 10⁻¹⁶ Ω m² in the ab plane and 37.3 along c, with a harmonic mean of 19.6.", "The mean plasma frequency is 2.46 eV for the majority spin and 3.13 eV for the minority spin, which add in squares. In these sums the two spins have 0.22 and 0.08 states per eV and atom, with root-mean-square velocities of 4.07 and 8.47 × 10⁵ m/s. With one relaxation time, the current's spin polarisation is 24%, in favour of the minority spin.", "The remaining notes are on the crystal's structure and ground state.", "The magnetic order is undecided, since an order that lay near or below parallel spins in rougher runs has no final run on this structure.", "A distortion to a lower symmetry strains the crystal by up to 0.3% and shifts atoms by up to 0.03 Å, which is averaged out in the structure that is given."]}, "run_times": {"this_property": ["r²SCAN single point with band energies, 3 runs (5 atoms, 1,152 k-points, spin-polarised): from 1.7 min (bands at 320 k-points) to 2.0 min (bands at 266 k-points) on 16 vCPUs (Intel Xeon), summing to 5.5 min.", "BoltzTraP2, band interpolation and Boltzmann transport, 2 runs (5 atoms): 8 s (7 bands, 266 irreducible k-points) and 12 s (9 bands, 690 irreducible k-points) on 4 vCPUs (AMD EPYC).", "Together these used 89 vCPU-minutes."]}}